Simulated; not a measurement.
{"material": "amorphous Y₀.₆Ti₀.₄O₁.₇ on 4H-SiC", "family": "amorphous insulators on GaN and silicon carbide", "design": {"channel": "4H-SiC", "host": "Y", "guest": "Ti", "share": 0.4, "nitrogen": 0}, "what": "one periodic stack of amorphous Y₀.₆Ti₀.₄O₁.₇ and 4H-SiC(0001), with two interfaces", "formula": "Ti13Y20C120H24O68Si120", "method": "Quenched from the melt with the learned potential PET-MAD, and partly relaxed in r²SCAN with the channel's inner planes held. The barriers use this stack's line-up, HSE06 edges for the channel, and dielectric-dependent PBE0 edges for the vibrating glass. The channel is two mirrored halves, whose backs are capped with hydrogen and face each other across a gap.", "check_against_measurements": {"summary": "Barriers for holes were compared with 18 photoemission values from three groups, mostly of simple oxides on GaN. A change of insulator within one group's values was 0.63 eV off, against 1.03 eV for predicting no change, but among the metal oxides alone it was hardly better than predicting no change. Barriers for electrons failed the same check (1.6 eV off, no better than no change), and oxynitrides, the interface's own dipole and the other properties are unchecked.", "properties": {"barrier for holes": {"bar": "missed, with an error in a change of 0.63 eV, where 0.5 was allowed and predicting no change gives 1.03", "least_change_taken_as_resolved": "0.65 eV"}}, "failed": {"barrier for electrons": "an error in a change of 1.63 eV, against a bar of 0.50 and 1.60 for predicting no change"}}, "known_limit": "Against 12 measured cases on GaN and SiC, ten of this method's conduction edges were within about 0.8 eV, as often high as low. MgO's was about 3 eV too low, and that of an oxide of Al and Ti 1.5 eV too high. So a change in the barrier for electrons between insulators was no better than predicting none.", "caveats": ["By our own rule, a cell is partly crystallised if its cations' strongest Bragg peak is over half a perfect crystal's. Glassy ones have 0.15 to 0.4 of it, and some lie between.", "The hybrid's gaps of these glasses can miss those of real films by about 2 eV either way. Silica's is 9.9 eV against a measured 8.9 (Afanas'ev and Stesmans, 2000), and MgO's barriers on GaN are 2.3 eV for holes and 0.1 for electrons, against a measured 1.2 and 2.8 (Supardan and colleagues, 2019)."], "quench_ps": 13.8, "partly_crystallised": false, "strongest_bragg_peak_of_the_cations": 0.322, "barriers_ev": {"electrons": -0.216, "holes": 2.551}, "r2scan_gap_at_one_k_point_ev": 1.459, "largest_force_left_ev_angstrom": 0.079, "structure_from_learned_potential": {"lattice_angstrom": [[9.228, 5.328, 0.0], [-9.228, 5.328, 0.0], [0.0, 0.0, 44.296]], "sites_fractional": [["Si", 0.9988, 0.4981, 0.6204], ["Si", 0.1652, 0.8356, 0.6197], ["Si", 0.0024, 0.0078, 0.6199], ["Si", 0.1744, 0.3408, 0.6204], ["Si", 0.3341, 0.6718, 0.6186], ["Si", 0.3383, 0.1688, 0.6199], ["Si", 0.5067, 0.5038, 0.619], ["Si", 0.6685, 0.8378, 0.6187], ["Si", 0.5007, 0.0011, 0.617], ["Si", 0.6678, 0.3334, 0.6159], ["Si", 0.8383, 0.6752, 0.6196], ["Si", 0.8291, 0.1643, 0.6173], ["C", 0.1644, 0.6672, 0.6055], ["C", 0.333, 0.0007, 0.6048], ["C", 0.1723, 0.1726, 0.6061], ["C", 0.338, 0.5053, 0.6052], ["C", 0.5011, 0.8352, 0.6039], ["C", 0.5012, 0.335, 0.6042], ["C", 0.6706, 0.6715, 0.6051], ["C", 0.8347, 0.0018, 0.604], ["C", 0.6662, 0.1671, 0.6028], ["C", 0.8354, 0.504, 0.6052], ["C", 0.0026, 0.8399, 0.6049], ["C", 0.0017, 0.333, 0.6058], ["Si", 0.1658, 0.6665, 0.5624], ["Si", 0.3327, 0.0, 0.562], ["Si", 0.1678, 0.1678, 0.5626], ["Si", 0.3339, 0.5007, 0.5623], ["Si", 0.5001, 0.8333, 0.5616], ["Si", 0.4996, 0.3334, 0.5617], ["Si", 0.6675, 0.6677, 0.5622], ["Si", 0.8337, 1.0, 0.5617], ["Si", 0.6665, 0.1665, 0.5609], ["Si", 0.8342, 0.5013, 0.5621], ["Si", 0.0004, 0.8346, 0.5623], ["Si", 0.0007, 0.3334, 0.5624], ["C", 0.1667, 0.5, 0.5477], ["C", 0.3333, 0.8333, 0.5477], ["C", 0.1667, 1.0, 0.5477], ["C", 0.3333, 0.3333, 0.5477], ["C", 0.5, 0.6667, 0.5477], ["C", 0.5, 0.1667, 0.5477], ["C", 0.6667, 0.5, 0.5477], ["C", 0.8333, 0.8333, 0.5477], ["C", 0.6667, 1.0, 0.5477], ["C", 0.8333, 0.3333, 0.5477], ["C", 0.0, 0.6667, 0.5477], ["C", 0.0, 0.1667, 0.5477], ["Si", 0.1667, 0.5, 0.505], ["Si", 0.3333, 0.8333, 0.505], ["Si", 0.1667, 1.0, 0.505], ["Si", 0.3333, 0.3333, 0.505], ["Si", 0.5, 0.6667, 0.505], ["Si", 0.5, 0.1667, 0.505], ["Si", 0.6667, 0.5, 0.505], ["Si", 0.8333, 0.8333, 0.505], ["Si", 0.6667, 1.0, 0.505], ["Si", 0.8333, 0.3333, 0.505], ["Si", 0.0, 0.6667, 0.505], ["Si", 0.0, 0.1667, 0.505], ["C", 0.1667, 0.6667, 0.4907], ["C", 0.3333, 0.0, 0.4907], ["C", 0.1667, 0.1667, 0.4907], ["C", 0.3333, 0.5, 0.4907], ["C", 0.5, 0.8333, 0.4907], ["C", 0.5, 0.3333, 0.4907], ["C", 0.6667, 0.6667, 0.4907], ["C", 0.8333, 0.0, 0.4907], ["C", 0.6667, 0.1667, 0.4907], ["C", 0.8333, 0.5, 0.4907], ["C", 0.0, 0.8333, 0.4907], ["C", 0.0, 0.3333, 0.4907], ["Si", 0.1667, 0.6667, 0.4481], ["Si", 0.3333, 0.0, 0.4481], ["Si", 0.1667, 0.1667, 0.4481], ["Si", 0.3333, 0.5, 0.4481], ["Si", 0.5, 0.8333, 0.4481], ["Si", 0.5, 0.3333, 0.4481], ["Si", 0.6667, 0.6667, 0.4481], ["Si", 0.8333, 0.0, 0.4481], ["Si", 0.6667, 0.1667, 0.4481], ["Si", 0.8333, 0.5, 0.4481], ["Si", 0.0, 0.8333, 0.4481], ["Si", 0.0, 0.3333, 0.4481], ["C", 1.0, 0.5, 0.434], ["C", 0.1667, 0.8333, 0.434], ["C", 0.0, 0.0, 0.434], ["C", 0.1667, 0.3333, 0.434], ["C", 0.3333, 0.6667, 0.434], ["C", 0.3333, 0.1667, 0.434], ["C", 0.5, 0.5, 0.434], ["C", 0.6667, 0.8333, 0.434], ["C", 0.5, 1.0, 0.434], ["C", 0.6667, 0.3333, 0.434], ["C", 0.8333, 0.6667, 0.434], ["C", 0.8333, 0.1667, 0.434], ["Si", 1.0, 0.5, 0.3913], ["Si", 0.1667, 0.8333, 0.3913], ["Si", 0.0, 0.0, 0.3913], ["Si", 0.1667, 0.3333, 0.3913], ["Si", 0.3333, 0.6667, 0.3913], ["Si", 0.3333, 0.1667, 0.3913], ["Si", 0.5, 0.5, 0.3913], ["Si", 0.6667, 0.8333, 0.3913], ["Si", 0.5, 1.0, 0.3913], ["Si", 0.6667, 0.3333, 0.3913], ["Si", 0.8333, 0.6667, 0.3913], ["Si", 0.8333, 0.1667, 0.3913], ["C", 0.1667, 0.6667, 0.3771], ["C", 0.3333, 0.0, 0.3771], ["C", 0.1667, 0.1667, 0.3771], ["C", 0.3333, 0.5, 0.3771], ["C", 0.5, 0.8333, 0.3771], ["C", 0.5, 0.3333, 0.3771], ["C", 0.6667, 0.6667, 0.3771], ["C", 0.8333, 0.0, 0.3771], ["C", 0.6667, 0.1667, 0.3771], ["C", 0.8333, 0.5, 0.3771], ["C", 0.0, 0.8333, 0.3771], ["C", 0.0, 0.3333, 0.3771], ["H", 0.1667, 0.6667, 0.3529], ["H", 0.3333, 0.0, 0.3529], ["H", 0.1667, 0.1667, 0.3529], ["H", 0.3333, 0.5, 0.3529], ["H", 0.5, 0.8333, 0.3529], ["H", 0.5, 0.3333, 0.3529], ["H", 0.6667, 0.6667, 0.3529], ["H", 0.8333, 0.0, 0.3529], ["H", 0.6667, 0.1667, 0.3529], ["H", 0.8333, 0.5, 0.3529], ["H", 0.0, 0.8333, 0.3529], ["H", 0.0, 0.3333, 0.3529], ["Si", 0.9999, 0.501, 0.0004], ["Si", 0.1692, 0.8365, 0.9981], ["Si", 0.9997, 0.0014, 0.9992], ["Si", 0.1702, 0.3353, 0.9987], ["Si", 0.3303, 0.6666, 0.9994], ["Si", 0.3385, 0.1718, 0.9988], ["Si", 0.502, 0.5042, 0.0004], ["Si", 0.6659, 0.835, 0.9988], ["Si", 0.504, 0.9991, 0.9993], ["Si", 0.6692, 0.3343, 0.9999], ["Si", 0.8311, 0.6648, 0.0001], ["Si", 0.8358, 0.1682, 0.0001], ["C", 0.1655, 0.669, 0.0135], ["C", 0.3366, 0.0018, 0.0128], ["C", 0.1684, 0.167, 0.0134], ["C", 0.3339, 0.5016, 0.0141], ["C", 0.4998, 0.8327, 0.014], ["C", 0.5036, 0.3369, 0.0139], ["C", 0.6684, 0.6707, 0.0142], ["C", 0.833, 0.0008, 0.0136], ["C", 0.6684, 0.1673, 0.0139], ["C", 0.8334, 0.5004, 0.0146], ["C", 0.0006, 0.8338, 0.013], ["C", 0.0019, 0.3344, 0.0138], ["Si", 0.1665, 0.6674, 0.0564], ["Si", 0.3338, 0.0001, 0.0561], ["Si", 0.1671, 0.1667, 0.0562], ["Si", 0.3333, 0.5001, 0.0565], ["Si", 0.5, 0.8331, 0.0565], ["Si", 0.5005, 0.3338, 0.0566], ["Si", 0.6669, 0.6678, 0.0567], ["Si", 0.8331, 0.0, 0.0565], ["Si", 0.6669, 0.1667, 0.0567], ["Si", 0.8332, 0.5, 0.057], ["Si", 0.0004, 0.8335, 0.0562], ["Si", 0.0004, 0.3334, 0.0566], ["C", 0.1667, 0.5, 0.0709], ["C", 0.3333, 0.8333, 0.0709], ["C", 0.1667, 1.0, 0.0709], ["C", 0.3333, 0.3333, 0.0709], ["C", 0.5, 0.6667, 0.0709], ["C", 0.5, 0.1667, 0.0709], ["C", 0.6667, 0.5, 0.0709], ["C", 0.8333, 0.8333, 0.0709], ["C", 0.6667, 1.0, 0.0709], ["C", 0.8333, 0.3333, 0.0709], ["C", 0.0, 0.6667, 0.0709], ["C", 0.0, 0.1667, 0.0709], ["Si", 0.1667, 0.5, 0.1137], ["Si", 0.3333, 0.8333, 0.1137], ["Si", 0.1667, 1.0, 0.1137], ["Si", 0.3333, 0.3333, 0.1137], ["Si", 0.5, 0.6667, 0.1137], ["Si", 0.5, 0.1667, 0.1137], ["Si", 0.6667, 0.5, 0.1137], ["Si", 0.8333, 0.8333, 0.1137], ["Si", 0.6667, 1.0, 0.1137], ["Si", 0.8333, 0.3333, 0.1137], ["Si", 0.0, 0.6667, 0.1137], ["Si", 0.0, 0.1667, 0.1137], ["C", 0.1667, 0.6667, 0.1279], ["C", 0.3333, 0.0, 0.1279], ["C", 0.1667, 0.1667, 0.1279], ["C", 0.3333, 0.5, 0.1279], ["C", 0.5, 0.8333, 0.1279], ["C", 0.5, 0.3333, 0.1279], ["C", 0.6667, 0.6667, 0.1279], ["C", 0.8333, 0.0, 0.1279], ["C", 0.6667, 0.1667, 0.1279], ["C", 0.8333, 0.5, 0.1279], ["C", 0.0, 0.8333, 0.1279], ["C", 0.0, 0.3333, 0.1279], ["Si", 0.1667, 0.6667, 0.1705], ["Si", 0.3333, 0.0, 0.1705], ["Si", 0.1667, 0.1667, 0.1705], ["Si", 0.3333, 0.5, 0.1705], ["Si", 0.5, 0.8333, 0.1705], ["Si", 0.5, 0.3333, 0.1705], ["Si", 0.6667, 0.6667, 0.1705], ["Si", 0.8333, 0.0, 0.1705], ["Si", 0.6667, 0.1667, 0.1705], ["Si", 0.8333, 0.5, 0.1705], ["Si", 0.0, 0.8333, 0.1705], ["Si", 0.0, 0.3333, 0.1705], ["C", 1.0, 0.5, 0.1846], ["C", 0.1667, 0.8333, 0.1846], ["C", 0.0, 0.0, 0.1846], ["C", 0.1667, 0.3333, 0.1846], ["C", 0.3333, 0.6667, 0.1846], ["C", 0.3333, 0.1667, 0.1846], ["C", 0.5, 0.5, 0.1846], ["C", 0.6667, 0.8333, 0.1846], ["C", 0.5, 1.0, 0.1846], ["C", 0.6667, 0.3333, 0.1846], ["C", 0.8333, 0.6667, 0.1846], ["C", 0.8333, 0.1667, 0.1846], ["Si", 1.0, 0.5, 0.2274], ["Si", 0.1667, 0.8333, 0.2274], ["Si", 0.0, 0.0, 0.2274], ["Si", 0.1667, 0.3333, 0.2274], ["Si", 0.3333, 0.6667, 0.2274], ["Si", 0.3333, 0.1667, 0.2274], ["Si", 0.5, 0.5, 0.2274], ["Si", 0.6667, 0.8333, 0.2274], ["Si", 0.5, 1.0, 0.2274], ["Si", 0.6667, 0.3333, 0.2274], ["Si", 0.8333, 0.6667, 0.2274], ["Si", 0.8333, 0.1667, 0.2274], ["C", 0.1667, 0.6667, 0.2416], ["C", 0.3333, 0.0, 0.2416], ["C", 0.1667, 0.1667, 0.2416], ["C", 0.3333, 0.5, 0.2416], ["C", 0.5, 0.8333, 0.2416], ["C", 0.5, 0.3333, 0.2416], ["C", 0.6667, 0.6667, 0.2416], ["C", 0.8333, 0.0, 0.2416], ["C", 0.6667, 0.1667, 0.2416], ["C", 0.8333, 0.5, 0.2416], ["C", 0.0, 0.8333, 0.2416], ["C", 0.0, 0.3333, 0.2416], ["H", 0.1667, 0.6667, 0.2658], ["H", 0.3333, 0.0, 0.2658], ["H", 0.1667, 0.1667, 0.2658], ["H", 0.3333, 0.5, 0.2658], ["H", 0.5, 0.8333, 0.2658], ["H", 0.5, 0.3333, 0.2658], ["H", 0.6667, 0.6667, 0.2658], ["H", 0.8333, 0.0, 0.2658], ["H", 0.6667, 0.1667, 0.2658], ["H", 0.8333, 0.5, 0.2658], ["H", 0.0, 0.8333, 0.2658], ["H", 0.0, 0.3333, 0.2658], ["O", 0.5983, 0.3415, 0.7089], ["O", 0.8224, 0.6553, 0.963], ["Ti", 0.1529, 0.4676, 0.8178], ["Y", 0.8162, 0.5017, 0.6851], ["O", 0.3171, 0.1369, 0.7717], ["Ti", 0.1988, 0.0448, 0.8756], ["O", 0.1713, 0.3323, 0.9624], ["O", 0.997, 0.3163, 0.837], ["O", 0.8496, 0.8999, 0.8564], ["O", 0.8256, 0.4765, 0.7697], ["O", 0.3726, 0.9569, 0.8147], ["O", 0.223, 0.9525, 0.7164], ["O", 0.0985, 0.7912, 0.7746], ["O", 0.6648, 0.3199, 0.6533], ["Y", 0.6944, 0.2486, 0.7456], ["O", 0.9841, 0.4893, 0.9634], ["O", 0.6682, 0.8544, 0.6557], ["O", 0.9254, 0.925, 0.735], ["O", 0.5211, 0.8066, 0.707], ["O", 0.1401, 0.4736, 0.7765], ["Y", 0.0353, 0.5589, 0.7466], ["Ti", 0.8544, 0.3489, 0.9386], ["O", 0.4773, 0.496, 0.903], ["Ti", 0.263, 0.9489, 0.7557], ["Y", 0.9821, 0.8229, 0.9336], ["O", 0.7285, 0.0809, 0.8474], ["O", 0.2942, 0.4154, 0.8158], ["O", 0.8042, 0.4297, 0.9066], ["Ti", 0.3889, 0.1337, 0.8107], ["O", 0.5706, 0.81, 0.8376], ["Y", 0.4692, 0.6583, 0.9336], ["O", 0.3571, 0.1824, 0.9623], ["O", 0.516, 0.5048, 0.6556], ["O", 0.517, 0.9981, 0.962], ["O", 0.8517, 0.687, 0.6566], ["Y", 0.9848, 0.281, 0.6854], ["Y", 0.8618, 0.7287, 0.7618], ["O", 0.9303, 0.6733, 0.7183], ["O", 0.6578, 0.8407, 0.9612], ["O", 0.0032, 0.0206, 0.6564], ["Y", 0.0098, 0.8777, 0.6897], ["O", 0.8335, 0.0295, 0.9061], ["Ti", 0.8435, 0.7218, 0.8623], ["Ti", 0.925, 0.0895, 0.7483], ["O", 0.3619, 0.1702, 0.6572], ["O", 0.8086, 0.8559, 0.797], ["Y", 0.3829, 0.5448, 0.6835], ["O", 0.0456, 0.1516, 0.7825], ["Ti", 0.4226, 0.7215, 0.7421], ["Y", 0.8387, 0.284, 0.875], ["O", 0.6404, 0.579, 0.7821], ["O", 0.9792, 0.3267, 0.9116], ["Y", 0.6522, 0.4876, 0.9302], ["Y", 0.6963, 0.4472, 0.8105], ["Ti", 0.6334, 0.7154, 0.8074], ["O", 0.1514, 0.0312, 0.9161], ["Y", 0.5851, 0.9823, 0.8007], ["O", 0.8979, 0.6214, 0.8336], ["Ti", 0.5218, 0.2026, 0.6804], ["O", 0.561, 0.0815, 0.7051], ["O", 0.1727, 0.8483, 0.9605], ["O", 0.5199, 0.7598, 0.7794], ["O", 0.9866, 0.9965, 0.9622], ["O", 0.5609, 0.8569, 0.9035], ["O", 0.3725, 0.0761, 0.8833], ["O", 0.1881, 0.362, 0.6578], ["O", 0.5055, 0.005, 0.6543], ["O", 0.1767, 0.2122, 0.8719], ["Ti", 0.6895, 0.0112, 0.9325], ["O", 0.3918, 0.5346, 0.7344], ["O", 0.7667, 0.0998, 0.7656], ["O", 0.5877, 0.2034, 0.7925], ["O", 0.1888, 0.0432, 0.8292], ["O", 0.4069, 0.9073, 0.7545], ["O", 0.3231, 0.6659, 0.9631], ["O", 0.164, 0.8399, 0.657], ["O", 0.6741, 0.1534, 0.9139], ["O", 0.8048, 0.1491, 0.6543], ["O", 0.514, 0.5185, 0.9637], ["O", 0.4857, 0.296, 0.8349], ["Y", 0.0074, 0.1067, 0.8298], ["Y", 0.4025, 0.4124, 0.8594], ["O", 0.7953, 0.6859, 0.9012], ["O", 0.0823, 0.2464, 0.7277], ["O", 0.0578, 0.8356, 0.8713], ["Y", 0.2485, 0.3388, 0.7642], ["Ti", 0.6667, 0.9889, 0.6826], ["Ti", 0.6877, 0.9197, 0.8691], ["O", 0.2432, 0.6663, 0.7212], ["O", 0.9826, 0.4782, 0.6573], ["O", 0.8927, 0.3799, 0.716], ["O", 0.8339, 0.1683, 0.962], ["Y", 0.0651, 0.1839, 0.9274], ["O", 0.8152, 0.0691, 0.7076], ["O", 0.6844, 0.3388, 0.9625], ["O", 0.3354, 0.6833, 0.6556], ["Y", 0.329, 0.8493, 0.6887], ["Y", 0.1378, 0.7905, 0.8275], ["Y", 0.3662, 0.0324, 0.9337], ["O", 0.6463, 0.6037, 0.8422], ["O", 0.2027, 0.6341, 0.8353]]}, "structure_after_r2scan": {"lattice_angstrom": [[9.228, 5.328, 0.0], [-9.228, 5.328, 0.0], [0.0, 0.0, 44.296]], "sites_fractional": [["Si", 0.9968, 0.4954, 0.6206], ["Si", 0.1633, 0.833, 0.6197], ["Si", 0.0002, 0.0049, 0.6201], ["Si", 0.1718, 0.3377, 0.6203], ["Si", 0.3323, 0.669, 0.6185], ["Si", 0.336, 0.1663, 0.6199], ["Si", 0.5045, 0.5015, 0.6191], ["Si", 0.6665, 0.8349, 0.6186], ["Si", 0.4982, 0.9982, 0.6169], ["Si", 0.6651, 0.3306, 0.6158], ["Si", 0.8358, 0.6719, 0.6197], ["Si", 0.8265, 0.1615, 0.6173], ["C", 0.1628, 0.6649, 0.6057], ["C", 0.3311, 0.9986, 0.6048], ["C", 0.1701, 0.1698, 0.6063], ["C", 0.3359, 0.5027, 0.6052], ["C", 0.4993, 0.8329, 0.604], ["C", 0.4993, 0.333, 0.6043], ["C", 0.6686, 0.6689, 0.6051], ["C", 0.833, 0.9996, 0.6042], ["C", 0.6642, 0.1648, 0.6028], ["C", 0.8333, 0.5013, 0.6054], ["C", 0.0005, 0.8371, 0.6051], ["C", 0.9994, 0.3305, 0.6059], ["Si", 0.1654, 0.6661, 0.5625], ["Si", 0.3324, 0.9996, 0.562], ["Si", 0.1675, 0.1673, 0.5627], ["Si", 0.3337, 0.5004, 0.5623], ["Si", 0.4998, 0.833, 0.5616], ["Si", 0.4992, 0.3331, 0.5617], ["Si", 0.6672, 0.6673, 0.5622], ["Si", 0.8334, 0.9996, 0.5618], ["Si", 0.6661, 0.1659, 0.5609], ["Si", 0.8338, 0.5008, 0.5622], ["Si", 0.0, 0.8341, 0.5624], ["Si", 0.0002, 0.3328, 0.5624], ["C", 0.1667, 0.5, 0.5477], ["C", 0.3333, 0.8333, 0.5477], ["C", 0.1667, 1.0, 0.5477], ["C", 0.3333, 0.3333, 0.5477], ["C", 0.5, 0.6667, 0.5477], ["C", 0.5, 0.1667, 0.5477], ["C", 0.6667, 0.5, 0.5477], ["C", 0.8333, 0.8333, 0.5477], ["C", 0.6667, 1.0, 0.5477], ["C", 0.8333, 0.3333, 0.5477], ["C", 0.0, 0.6667, 0.5477], ["C", 0.0, 0.1667, 0.5477], ["Si", 0.1667, 0.5, 0.505], ["Si", 0.3333, 0.8333, 0.505], ["Si", 0.1667, 1.0, 0.505], ["Si", 0.3333, 0.3333, 0.505], ["Si", 0.5, 0.6667, 0.505], ["Si", 0.5, 0.1667, 0.505], ["Si", 0.6667, 0.5, 0.505], ["Si", 0.8333, 0.8333, 0.505], ["Si", 0.6667, 1.0, 0.505], ["Si", 0.8333, 0.3333, 0.505], ["Si", 0.0, 0.6667, 0.505], ["Si", 0.0, 0.1667, 0.505], ["C", 0.1667, 0.6667, 0.4907], ["C", 0.3333, 0.0, 0.4907], ["C", 0.1667, 0.1667, 0.4907], ["C", 0.3333, 0.5, 0.4907], ["C", 0.5, 0.8333, 0.4907], ["C", 0.5, 0.3333, 0.4907], ["C", 0.6667, 0.6667, 0.4907], ["C", 0.8333, 0.0, 0.4907], ["C", 0.6667, 0.1667, 0.4907], ["C", 0.8333, 0.5, 0.4907], ["C", 0.0, 0.8333, 0.4907], ["C", 0.0, 0.3333, 0.4907], ["Si", 0.1667, 0.6667, 0.4481], ["Si", 0.3333, 0.0, 0.4481], ["Si", 0.1667, 0.1667, 0.4481], ["Si", 0.3333, 0.5, 0.4481], ["Si", 0.5, 0.8333, 0.4481], ["Si", 0.5, 0.3333, 0.4481], ["Si", 0.6667, 0.6667, 0.4481], ["Si", 0.8333, 0.0, 0.4481], ["Si", 0.6667, 0.1667, 0.4481], ["Si", 0.8333, 0.5, 0.4481], ["Si", 0.0, 0.8333, 0.4481], ["Si", 0.0, 0.3333, 0.4481], ["C", 1.0, 0.5, 0.434], ["C", 0.1667, 0.8333, 0.434], ["C", 0.0, 0.0, 0.434], ["C", 0.1667, 0.3333, 0.434], ["C", 0.3333, 0.6667, 0.434], ["C", 0.3333, 0.1667, 0.434], ["C", 0.5, 0.5, 0.434], ["C", 0.6667, 0.8333, 0.434], ["C", 0.5, 1.0, 0.434], ["C", 0.6667, 0.3333, 0.434], ["C", 0.8333, 0.6667, 0.434], ["C", 0.8333, 0.1667, 0.434], ["Si", 1.0, 0.5, 0.3913], ["Si", 0.1667, 0.8333, 0.3913], ["Si", 0.0, 0.0, 0.3913], ["Si", 0.1667, 0.3333, 0.3913], ["Si", 0.3333, 0.6667, 0.3913], ["Si", 0.3333, 0.1667, 0.3913], ["Si", 0.5, 0.5, 0.3913], ["Si", 0.6667, 0.8333, 0.3913], ["Si", 0.5, 1.0, 0.3913], ["Si", 0.6667, 0.3333, 0.3913], ["Si", 0.8333, 0.6667, 0.3913], ["Si", 0.8333, 0.1667, 0.3913], ["C", 0.1667, 0.6667, 0.3771], ["C", 0.3333, 0.0, 0.3771], ["C", 0.1667, 0.1667, 0.3771], ["C", 0.3333, 0.5, 0.3771], ["C", 0.5, 0.8333, 0.3771], ["C", 0.5, 0.3333, 0.3771], ["C", 0.6667, 0.6667, 0.3771], ["C", 0.8333, 0.0, 0.3771], ["C", 0.6667, 0.1667, 0.3771], ["C", 0.8333, 0.5, 0.3771], ["C", 0.0, 0.8333, 0.3771], ["C", 0.0, 0.3333, 0.3771], ["H", 0.1667, 0.6667, 0.3529], ["H", 0.3333, 0.0, 0.3529], ["H", 0.1667, 0.1667, 0.3529], ["H", 0.3333, 0.5, 0.3529], ["H", 0.5, 0.8333, 0.3529], ["H", 0.5, 0.3333, 0.3529], ["H", 0.6667, 0.6667, 0.3529], ["H", 0.8333, 0.0, 0.3529], ["H", 0.6667, 0.1667, 0.3529], ["H", 0.8333, 0.5, 0.3529], ["H", 0.0, 0.8333, 0.3529], ["H", 0.0, 0.3333, 0.3529], ["Si", 0.9999, 0.501, 0.001], ["Si", 0.1685, 0.8347, 0.9984], ["Si", 0.9973, 0.998, 0.9991], ["Si", 0.1685, 0.3326, 0.9988], ["Si", 0.3297, 0.6647, 0.9998], ["Si", 0.3376, 0.1699, 0.9988], ["Si", 0.501, 0.5017, 0.0007], ["Si", 0.6637, 0.8326, 0.9989], ["Si", 0.5018, 0.9964, 0.0001], ["Si", 0.6687, 0.3323, 0.0007], ["Si", 0.8293, 0.662, 0.0004], ["Si", 0.8332, 0.1656, 0.0002], ["C", 0.1656, 0.668, 0.0138], ["C", 0.3353, 0.0003, 0.013], ["C", 0.1669, 0.1644, 0.0131], ["C", 0.3327, 0.4991, 0.0141], ["C", 0.4986, 0.8305, 0.0143], ["C", 0.5024, 0.3348, 0.014], ["C", 0.6672, 0.6689, 0.0142], ["C", 0.8317, 0.9989, 0.0134], ["C", 0.6669, 0.165, 0.0141], ["C", 0.833, 0.499, 0.015], ["C", 0.9993, 0.8316, 0.0128], ["C", 0.0005, 0.3328, 0.0136], ["Si", 0.1664, 0.6672, 0.0566], ["Si", 0.3334, 0.9998, 0.0562], ["Si", 0.1668, 0.1661, 0.0561], ["Si", 0.333, 0.4996, 0.0566], ["Si", 0.4998, 0.8326, 0.0567], ["Si", 0.5003, 0.3335, 0.0567], ["Si", 0.6667, 0.6676, 0.0567], ["Si", 0.8327, 0.9996, 0.0565], ["Si", 0.6666, 0.1662, 0.0568], ["Si", 0.8331, 0.4999, 0.0571], ["Si", 0.0001, 0.833, 0.0562], ["Si", 0.0001, 0.333, 0.0565], ["C", 0.1667, 0.5, 0.0709], ["C", 0.3333, 0.8333, 0.0709], ["C", 0.1667, 1.0, 0.0709], ["C", 0.3333, 0.3333, 0.0709], ["C", 0.5, 0.6667, 0.0709], ["C", 0.5, 0.1667, 0.0709], ["C", 0.6667, 0.5, 0.0709], ["C", 0.8333, 0.8333, 0.0709], ["C", 0.6667, 1.0, 0.0709], ["C", 0.8333, 0.3333, 0.0709], ["C", 0.0, 0.6667, 0.0709], ["C", 0.0, 0.1667, 0.0709], ["Si", 0.1667, 0.5, 0.1137], ["Si", 0.3333, 0.8333, 0.1137], ["Si", 0.1667, 1.0, 0.1137], ["Si", 0.3333, 0.3333, 0.1137], ["Si", 0.5, 0.6667, 0.1137], ["Si", 0.5, 0.1667, 0.1137], ["Si", 0.6667, 0.5, 0.1137], ["Si", 0.8333, 0.8333, 0.1137], ["Si", 0.6667, 1.0, 0.1137], ["Si", 0.8333, 0.3333, 0.1137], ["Si", 0.0, 0.6667, 0.1137], ["Si", 0.0, 0.1667, 0.1137], ["C", 0.1667, 0.6667, 0.1279], ["C", 0.3333, 0.0, 0.1279], ["C", 0.1667, 0.1667, 0.1279], ["C", 0.3333, 0.5, 0.1279], ["C", 0.5, 0.8333, 0.1279], ["C", 0.5, 0.3333, 0.1279], ["C", 0.6667, 0.6667, 0.1279], ["C", 0.8333, 0.0, 0.1279], ["C", 0.6667, 0.1667, 0.1279], ["C", 0.8333, 0.5, 0.1279], ["C", 0.0, 0.8333, 0.1279], ["C", 0.0, 0.3333, 0.1279], ["Si", 0.1667, 0.6667, 0.1705], ["Si", 0.3333, 0.0, 0.1705], ["Si", 0.1667, 0.1667, 0.1705], ["Si", 0.3333, 0.5, 0.1705], ["Si", 0.5, 0.8333, 0.1705], ["Si", 0.5, 0.3333, 0.1705], ["Si", 0.6667, 0.6667, 0.1705], ["Si", 0.8333, 0.0, 0.1705], ["Si", 0.6667, 0.1667, 0.1705], ["Si", 0.8333, 0.5, 0.1705], ["Si", 0.0, 0.8333, 0.1705], ["Si", 0.0, 0.3333, 0.1705], ["C", 1.0, 0.5, 0.1846], ["C", 0.1667, 0.8333, 0.1846], ["C", 0.0, 0.0, 0.1846], ["C", 0.1667, 0.3333, 0.1846], ["C", 0.3333, 0.6667, 0.1846], ["C", 0.3333, 0.1667, 0.1846], ["C", 0.5, 0.5, 0.1846], ["C", 0.6667, 0.8333, 0.1846], ["C", 0.5, 1.0, 0.1846], ["C", 0.6667, 0.3333, 0.1846], ["C", 0.8333, 0.6667, 0.1846], ["C", 0.8333, 0.1667, 0.1846], ["Si", 1.0, 0.5, 0.2274], ["Si", 0.1667, 0.8333, 0.2274], ["Si", 0.0, 0.0, 0.2274], ["Si", 0.1667, 0.3333, 0.2274], ["Si", 0.3333, 0.6667, 0.2274], ["Si", 0.3333, 0.1667, 0.2274], ["Si", 0.5, 0.5, 0.2274], ["Si", 0.6667, 0.8333, 0.2274], ["Si", 0.5, 1.0, 0.2274], ["Si", 0.6667, 0.3333, 0.2274], ["Si", 0.8333, 0.6667, 0.2274], ["Si", 0.8333, 0.1667, 0.2274], ["C", 0.1667, 0.6667, 0.2416], ["C", 0.3333, 0.0, 0.2416], ["C", 0.1667, 0.1667, 0.2416], ["C", 0.3333, 0.5, 0.2416], ["C", 0.5, 0.8333, 0.2416], ["C", 0.5, 0.3333, 0.2416], ["C", 0.6667, 0.6667, 0.2416], ["C", 0.8333, 0.0, 0.2416], ["C", 0.6667, 0.1667, 0.2416], ["C", 0.8333, 0.5, 0.2416], ["C", 0.0, 0.8333, 0.2416], ["C", 0.0, 0.3333, 0.2416], ["H", 0.1667, 0.6667, 0.2658], ["H", 0.3333, 0.0, 0.2658], ["H", 0.1667, 0.1667, 0.2658], ["H", 0.3333, 0.5, 0.2658], ["H", 0.5, 0.8333, 0.2658], ["H", 0.5, 0.3333, 0.2658], ["H", 0.6667, 0.6667, 0.2658], ["H", 0.8333, 0.0, 0.2658], ["H", 0.6667, 0.1667, 0.2658], ["H", 0.8333, 0.5, 0.2658], ["H", 0.0, 0.8333, 0.2658], ["H", 0.0, 0.3333, 0.2658], ["O", 0.5923, 0.3304, 0.709], ["O", 0.8187, 0.6487, 0.9632], ["Ti", 0.1321, 0.4433, 0.8183], ["Y", 0.8112, 0.4923, 0.6847], ["O", 0.306, 0.1188, 0.7718], ["Ti", 0.1898, 0.0314, 0.8756], ["O", 0.1682, 0.3269, 0.9624], ["O", 0.9805, 0.2896, 0.8381], ["O", 0.8375, 0.8862, 0.8579], ["O", 0.8177, 0.463, 0.7698], ["O", 0.3625, 0.9404, 0.8152], ["O", 0.2126, 0.9357, 0.7167], ["O", 0.0904, 0.7742, 0.7749], ["O", 0.66, 0.3138, 0.6533], ["Y", 0.687, 0.2361, 0.7453], ["O", 0.9889, 0.4972, 0.9637], ["O", 0.6644, 0.8484, 0.6556], ["O", 0.9151, 0.9103, 0.7354], ["O", 0.516, 0.7971, 0.7069], ["O", 0.1211, 0.4523, 0.777], ["Y", 0.0283, 0.5462, 0.7462], ["Ti", 0.8608, 0.3522, 0.9404], ["O", 0.4684, 0.4796, 0.9031], ["Ti", 0.2525, 0.9321, 0.7559], ["Y", 0.9804, 0.8118, 0.9341], ["O", 0.7023, 0.0612, 0.8472], ["O", 0.276, 0.3958, 0.8162], ["O", 0.7979, 0.4128, 0.9073], ["Ti", 0.3795, 0.1177, 0.8106], ["O", 0.5587, 0.7911, 0.8372], ["Y", 0.4612, 0.6449, 0.9341], ["O", 0.3569, 0.1795, 0.9621], ["O", 0.5126, 0.5016, 0.6558], ["O", 0.5128, 0.9928, 0.9627], ["O", 0.8475, 0.6802, 0.6569], ["Y", 0.9808, 0.2713, 0.6852], ["Y", 0.8537, 0.7124, 0.7619], ["O", 0.9237, 0.6615, 0.7184], ["O", 0.6532, 0.8365, 0.9611], ["O", 0.9995, 0.0157, 0.6567], ["Y", 0.0028, 0.8679, 0.6893], ["O", 0.8212, 0.0427, 0.9033], ["Ti", 0.8351, 0.7094, 0.8626], ["Ti", 0.9159, 0.076, 0.7478], ["O", 0.358, 0.1662, 0.6574], ["O", 0.8075, 0.8394, 0.7988], ["Y", 0.3765, 0.5362, 0.6836], ["O", 0.0367, 0.136, 0.7821], ["Ti", 0.4192, 0.7124, 0.7417], ["Y", 0.8267, 0.2503, 0.8785], ["O", 0.6314, 0.5634, 0.7825], ["O", 0.9816, 0.3248, 0.9138], ["Y", 0.6462, 0.475, 0.9309], ["Y", 0.6879, 0.432, 0.8108], ["Ti", 0.6277, 0.702, 0.8076], ["O", 0.1445, 0.0209, 0.9159], ["Y", 0.5748, 0.968, 0.8008], ["O", 0.8891, 0.6122, 0.8328], ["Ti", 0.5168, 0.1936, 0.6799], ["O", 0.5554, 0.0716, 0.7053], ["O", 0.1725, 0.8457, 0.9608], ["O", 0.5211, 0.7512, 0.7785], ["O", 0.9815, 0.9883, 0.962], ["O", 0.5536, 0.8429, 0.9038], ["O", 0.3624, 0.0614, 0.8829], ["O", 0.1834, 0.3562, 0.6578], ["O", 0.5009, 0.9996, 0.6544], ["O", 0.1687, 0.1985, 0.8714], ["Ti", 0.6736, 0.0046, 0.933], ["O", 0.3833, 0.5236, 0.7347], ["O", 0.7597, 0.0866, 0.7658], ["O", 0.5768, 0.1878, 0.7922], ["O", 0.1778, 0.0252, 0.8289], ["O", 0.3968, 0.8909, 0.755], ["O", 0.3225, 0.6629, 0.9635], ["O", 0.1609, 0.8356, 0.657], ["O", 0.6379, 0.1317, 0.9144], ["O", 0.7996, 0.144, 0.6544], ["O", 0.5127, 0.5132, 0.9639], ["O", 0.4733, 0.2819, 0.8343], ["Y", 0.9982, 0.0864, 0.8291], ["Y", 0.3929, 0.3998, 0.8593], ["O", 0.7892, 0.6721, 0.9016], ["O", 0.0746, 0.2349, 0.7277], ["O", 0.0483, 0.8209, 0.8716], ["Y", 0.2375, 0.3275, 0.7645], ["Ti", 0.6622, 0.9832, 0.6818], ["Ti", 0.6721, 0.9041, 0.8689], ["O", 0.2369, 0.6542, 0.7209], ["O", 0.9796, 0.4734, 0.6575], ["O", 0.8855, 0.3682, 0.7158], ["O", 0.8283, 0.1647, 0.9617], ["Y", 0.0594, 0.1749, 0.9283], ["O", 0.8091, 0.0595, 0.7075], ["O", 0.6867, 0.3356, 0.9634], ["O", 0.3333, 0.6779, 0.6557], ["Y", 0.3227, 0.8385, 0.6884], ["Y", 0.1283, 0.7741, 0.828], ["Y", 0.3671, 0.0304, 0.9335], ["O", 0.6369, 0.5884, 0.8426], ["O", 0.1838, 0.6099, 0.8359]]}, "definitions": "The barrier for holes is the channel's valence edge less the insulator's, and that for electrons is the insulator's conduction edge less the channel's. By our own rule, the glass's valence edge passes over one filled level for every 20 anions, which in oxides usually puts it 0.2 to 0.7 eV under the highest, and with nitrogen can put it further. Its conduction edge passes over up to as many empty levels that are spread over fewer than ten atoms.", "run_times": ["r²SCAN and HSE06 on the channel's crystal (8 atoms): 8 s on 16 vCPUs (Intel Xeon).", "melt, quench and vibrations of the glass with PET-MAD, 6 runs (100 atoms): 2,021 to 2,573 s each on 4 vCPUs (AMD EPYC).", "r²SCAN relaxation of the glass in the DFT code, 6 runs (100 atoms): 117 to 569 s each on 16 vCPUs (AMD EPYC, Intel Xeon).", "levels of the glass in the DFT code, once with HSE06 and twice with dielectric-dependent PBE0, 6 runs (100 atoms): 233 to 410 s each on 16 vCPUs (AMD EPYC, Intel Xeon).", "melt and quench of the insulator on the channel with PET-MAD, 10 runs (269 atoms): 490 to 1,411 s each on 16 vCPUs (AMD EPYC, Intel Xeon).", "r²SCAN relaxation of the stack in the DFT code, 10 runs (365 atoms): 255 to 1,136 s each on 16 vCPUs (Intel Xeon)."]}